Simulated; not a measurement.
{"material": "amorphous Al₁O₁.₀₉N₀.₂₇ on Si₃Ge", "family": "amorphous insulators on silicon, germanium and other cubic channels", "design": {"channel": "Si3Ge", "host": "Al", "guest": null, "share": 0.3, "nitrogen": 0.2}, "what": "one periodic stack of amorphous Al₁O₁.₀₉N₀.₂₇ and Si₃Ge(001), with two interfaces", "formula": "Al62Ge24N20O79Si64", "method": "A stack is periodic, with two abrupt interfaces on Si₃Ge(001), and has no native oxide, interlayer, hydrogen or fixed charge. The insulator has just enough extra anions to take the electrons of the faces' cut bonds. The channel is an unstrained, ordered cell of eight atoms, and not a random alloy. The insulator was melted and quenched between the faces by the learned potential PET-MAD, with every mass set to 25 u, under restraints that keep the channel whole, its back bonds free of anions, the anions apart and the film unpolarised. Then r²SCAN relaxed it for up to about eight steps at one k-point, with the channel's inner planes held, and lined up the two sides by the potentials at their atoms. The insulator's edges are medians over 6 cells of the glass alone, which PET-MAD quenched and r²SCAN relaxed. They are from PBE0 with 1/ε∞ of exact exchange, in one snapshot of PET-MAD's zero-point and 300 K vibrations. The channel's edges are HSE06's at r²SCAN's lattice, with the valence edge raised as spin–orbit coupling raises r²SCAN's. The code is our DFT code, but for the channel's lattice and spin–orbit shift and the glass's ε∞, which are VASP's.", "check_against_measurements": {"summary": "This method failed its check, against internal photoemission from one group on 12 channels and photoemission from seven groups on silicon. Between channels, a change in the insulator's conduction edge over the channel's valence edge was 0.68 eV off (root mean square), where 0.5 was allowed and predicting no change gives 0.70. A change of insulator was 0.69 eV off for electrons, against 0.64, and 0.87 for holes, against 0.92. Without silica, both were about twice as far off as predicting no change. Against internal photoemission, the conduction edges of insulators other than silica lay 0.5 eV too low on silicon, on average, and 0.5 eV too high on germanium. Barriers for holes were 0.7 eV too high on average, and Al₂O₃'s and HfO₂'s on silicon 0.9 to 2.3 eV too high. Nine of the alloy channels weren't compared, SiGe among them. The channel's gap, which the barrier for electrons subtracts, is unchecked, as are the density, the permittivity and the bonds.", "properties": {}}, "caveats": ["The potential feels no long-range field, and it sets where the ions near the interface end up, and so the interface's dipole. Melting eight pairs again in r²SCAN moved their mean barriers by up to 0.7 eV, and the standard errors leave that out.", "A stack has a gap if r²SCAN gives it over 0.3 eV at its one k-point. The others are averaged in, and the mean is unsound if they are the majority.", "By our own rule, a cell is partly crystallised if its cations' strongest Bragg peak is over half a perfect crystal's. Glassy ones have 0.15 to 0.4 of it, and some lie between.", "The hybrid's gaps of these glasses can miss those of real films by about 2 eV either way. Silica's is 9.9 eV against a measured 8.9 (Afanas'ev and Stesmans, 2000)."], "against_photoemission": "This very pair wasn't compared. In the check's Al₂O₃ on Si, the insulator's conduction edge over the channel's valence edge is 1.37 eV below the median of 4 series of measurements (whose values span 0.6 eV), and the barrier for holes is 1.87 eV above the median of 6 series of measurements (whose values span 1.0 eV). Nitrogen moves the valence edge, and this design may miss by another amount.", "this_stack": {"electron_barrier_ev": null, "hole_barrier_ev": null, "r2scan_gap_at_one_k_point_ev": 0.494}, "mean_of_all_stacks": {"electron_barrier_ev": null, "hole_barrier_ev": null, "percent_with_a_gap": 70.0}, "partly_crystallised": false, "strongest_bragg_peak_of_the_cations": 0.298, "mean_atom_of_the_channel_faces": {"bonds_to_insulator_anions": 1.938, "bonds_to_insulator_cations": 0.125, "bonds_along_the_face": 0.0, "share_with_under_four_bonds": 0.062}, "largest_force_left_ev_angstrom": 0.09, "quench_ps": 13.8, "structure_from_learned_potential": {"lattice_angstrom": [[10.99, 0.0, 0.0], [0.0, 10.99, 0.0], [0.0, 0.0, 31.515]], "sites_fractional": [["Si", 0.9727, 0.9706, 0.434], ["Si", 0.2718, 0.2676, 0.4385], ["Si", 0.9578, 0.4681, 0.4392], ["Si", 0.261, 0.7851, 0.442], ["Si", 0.5533, 0.0556, 0.4431], ["Si", 0.7526, 0.2602, 0.4328], ["Si", 0.4862, 0.464, 0.4386], ["Si", 0.786, 0.7614, 0.4381], ["Ge", 0.117, 0.3693, 0.3981], ["Si", 0.3879, 0.129, 0.3969], ["Ge", 0.1191, 0.8658, 0.392], ["Si", 0.3848, 0.636, 0.4017], ["Ge", 0.6176, 0.3686, 0.3881], ["Si", 0.8812, 0.1302, 0.3935], ["Ge", 0.6282, 0.8777, 0.4008], ["Si", 0.8798, 0.6209, 0.3913], ["Si", 0.0033, 0.2494, 0.3489], ["Ge", 0.2542, 0.0018, 0.3515], ["Si", 0.998, 0.7443, 0.347], ["Ge", 0.2503, 0.5075, 0.3544], ["Si", 0.4949, 0.245, 0.3465], ["Ge", 0.7512, 0.0008, 0.3508], ["Si", 0.5024, 0.7533, 0.3527], ["Ge", 0.7478, 0.5018, 0.3479], ["Si", 0.1236, 0.1264, 0.3051], ["Si", 0.3764, 0.3736, 0.3051], ["Si", 0.1236, 0.6264, 0.3051], ["Si", 0.3764, 0.8736, 0.3051], ["Si", 0.6236, 0.1264, 0.3051], ["Si", 0.8764, 0.3736, 0.3051], ["Si", 0.6236, 0.6264, 0.3051], ["Si", 0.8764, 0.8736, 0.3051], ["Si", 0.9986, 0.0014, 0.2625], ["Si", 0.2514, 0.2486, 0.2625], ["Si", 0.9986, 0.5014, 0.2625], ["Si", 0.2514, 0.7486, 0.2625], ["Si", 0.4986, 0.0014, 0.2625], ["Si", 0.7514, 0.2486, 0.2625], ["Si", 0.4986, 0.5014, 0.2625], ["Si", 0.7514, 0.7486, 0.2625], ["Ge", 0.1236, 0.3736, 0.2189], ["Si", 0.3764, 0.1264, 0.2189], ["Ge", 0.1236, 0.8736, 0.2189], ["Si", 0.3764, 0.6264, 0.2189], ["Ge", 0.6236, 0.3736, 0.2189], ["Si", 0.8764, 0.1264, 0.2189], ["Ge", 0.6236, 0.8736, 0.2189], ["Si", 0.8764, 0.6264, 0.2189], ["Si", 0.9986, 0.2486, 0.1744], ["Ge", 0.2514, 0.0014, 0.1744], ["Si", 0.9986, 0.7486, 0.1744], ["Ge", 0.2514, 0.5014, 0.1744], ["Si", 0.4986, 0.2486, 0.1744], ["Ge", 0.7514, 0.0014, 0.1744], ["Si", 0.4986, 0.7486, 0.1744], ["Ge", 0.7514, 0.5014, 0.1744], ["Si", 0.1236, 0.1264, 0.1308], ["Si", 0.3764, 0.3736, 0.1308], ["Si", 0.1236, 0.6264, 0.1308], ["Si", 0.3764, 0.8736, 0.1308], ["Si", 0.6236, 0.1264, 0.1308], ["Si", 0.8764, 0.3736, 0.1308], ["Si", 0.6236, 0.6264, 0.1308], ["Si", 0.8764, 0.8736, 0.1308], ["Si", 0.9996, 0.0028, 0.0875], ["Si", 0.2476, 0.2533, 0.0888], ["Si", 0.9902, 0.5112, 0.0909], ["Si", 0.2593, 0.7392, 0.0911], ["Si", 0.4992, 0.0065, 0.0863], ["Si", 0.7598, 0.2379, 0.0875], ["Si", 0.5, 0.5023, 0.0859], ["Si", 0.7421, 0.7549, 0.087], ["Ge", 0.1184, 0.3875, 0.0498], ["Si", 0.3731, 0.1374, 0.0444], ["Ge", 0.1205, 0.8529, 0.053], ["Si", 0.3847, 0.6402, 0.0406], ["Ge", 0.6254, 0.3603, 0.0484], ["Si", 0.8878, 0.124, 0.0381], ["Ge", 0.6295, 0.8879, 0.0394], ["Si", 0.8683, 0.6293, 0.0458], ["Si", 0.9923, 0.2874, 0.0013], ["Ge", 0.2556, 0.9757, 0.0116], ["Si", 0.9995, 0.743, 0.0035], ["Ge", 0.2115, 0.5474, 0.0081], ["Si", 0.5049, 0.2505, 0.9998], ["Ge", 0.7966, 0.9658, 0.9889], ["Si", 0.4773, 0.7951, 0.9953], ["Ge", 0.7648, 0.4737, 0.0052], ["O", 0.5564, 0.4748, 0.6703], ["O", 0.9435, 0.8008, 0.6241], ["N", 0.9501, 0.7607, 0.5367], ["O", 0.9862, 0.0318, 0.566], ["Al", 0.6328, 0.6341, 0.9294], ["Al", 0.5209, 0.3846, 0.9169], ["Al", 0.0142, 0.4098, 0.7379], ["N", 0.3842, 0.8131, 0.871], ["Al", 0.1478, 0.1422, 0.9397], ["Al", 0.2035, 0.0306, 0.4873], ["O", 0.8498, 0.368, 0.6095], ["Al", 0.2785, 0.3245, 0.7245], ["O", 0.3087, 0.7193, 0.7749], ["O", 0.3682, 0.8906, 0.9729], ["O", 0.2738, 0.9823, 0.6765], ["Al", 0.0709, 0.6533, 0.5112], ["N", 0.6369, 0.2698, 0.9026], ["O", 0.9226, 0.4438, 0.6959], ["Al", 0.7444, 0.3101, 0.8629], ["N", 0.5755, 0.4495, 0.5805], ["O", 0.8771, 0.2136, 0.8498], ["O", 0.6551, 0.7334, 0.5545], ["Al", 0.2906, 0.2665, 0.6391], ["Al", 0.1704, 0.2213, 0.8073], ["Al", 0.9126, 0.4762, 0.6428], ["Al", 0.3914, 0.6439, 0.8793], ["O", 0.4091, 0.5667, 0.5391], ["Al", 0.6552, 0.1001, 0.518], ["O", 0.1366, 0.8248, 0.9128], ["O", 0.6967, 0.6895, 0.6918], ["Al", 0.9208, 0.9243, 0.5159], ["O", 0.7835, 0.0037, 0.5322], ["O", 0.8998, 0.4264, 0.7808], ["O", 0.0958, 0.2688, 0.9651], ["N", 0.1037, 0.6438, 0.9787], ["Al", 0.1758, 0.488, 0.5886], ["O", 0.6281, 0.3, 0.7232], ["O", 0.4627, 0.8765, 0.7158], ["O", 0.0454, 0.0024, 0.4821], ["N", 0.6901, 0.8958, 0.8474], ["Al", 0.387, 0.1665, 0.8804], ["N", 0.6634, 0.1591, 0.4623], ["Al", 0.5664, 0.9453, 0.7544], ["O", 0.1704, 0.4558, 0.7198], ["Al", 0.644, 0.5944, 0.649], ["O", 0.069, 0.045, 0.6437], ["N", 0.691, 0.2029, 0.5662], ["O", 0.0502, 0.2747, 0.7692], ["O", 0.2977, 0.9198, 0.4633], ["O", 0.5718, 0.1368, 0.9782], ["Al", 0.3014, 0.8478, 0.8105], ["O", 0.8055, 0.659, 0.8151], ["Al", 0.0853, 0.9627, 0.7834], ["O", 0.1718, 0.3453, 0.8422], ["O", 0.0684, 0.5265, 0.6324], ["Al", 0.5555, 0.1451, 0.6021], ["O", 0.8835, 0.3753, 0.9853], ["O", 0.4106, 0.2759, 0.5323], ["Al", 0.5245, 0.1895, 0.7032], ["Al", 0.9032, 0.2627, 0.7935], ["O", 0.4001, 0.2809, 0.6901], ["O", 0.5426, 0.7434, 0.954], ["N", 0.161, 0.642, 0.5627], ["O", 0.7581, 0.6619, 0.4782], ["O", 0.0665, 0.0881, 0.8206], ["O", 0.1368, 0.0152, 0.9751], ["Al", 0.9421, 0.9557, 0.6412], ["Al", 0.5291, 0.9173, 0.8526], ["O", 0.7034, 0.3154, 0.8071], ["O", 0.3665, 0.546, 0.833], ["Al", 0.3678, 0.9404, 0.9147], ["O", 0.0382, 0.0239, 0.7315], ["O", 0.4163, 0.8691, 0.6287], ["N", 0.2947, 0.4434, 0.6317], ["O", 0.7818, 0.4697, 0.859], ["Al", 0.466, 0.4163, 0.6256], ["Al", 0.0468, 0.7974, 0.8636], ["O", 0.7549, 0.7084, 0.9036], ["N", 0.4954, 0.0372, 0.8935], ["N", 0.5582, 0.0806, 0.6594], ["Al", 0.1449, 0.078, 0.6919], ["O", 0.9025, 0.9031, 0.7835], ["Al", 0.5459, 0.4393, 0.7262], ["Al", 0.1411, 0.0382, 0.5896], ["Al", 0.7738, 0.8185, 0.8057], ["Al", 0.85, 0.6141, 0.8688], ["O", 0.1715, 0.3827, 0.5485], ["O", 0.4108, 0.8038, 0.5469], ["O", 0.1876, 0.2302, 0.6829], ["Al", 0.199, 0.5437, 0.67], ["N", 0.7448, 0.9966, 0.9355], ["O", 0.3151, 0.1373, 0.8329], ["O", 0.5162, 0.0184, 0.4943], ["Al", 0.4353, 0.9701, 0.6705], ["O", 0.3642, 0.3792, 0.4511], ["O", 0.781, 0.5113, 0.5382], ["O", 0.0103, 0.5437, 0.4795], ["Al", 0.0343, 0.93, 0.9376], ["Al", 0.55, 0.6107, 0.5651], ["Al", 0.6292, 0.6754, 0.7405], ["O", 0.6827, 0.8577, 0.6337], ["O", 0.8024, 0.6042, 0.6324], ["Al", 0.4807, 0.4145, 0.5297], ["Al", 0.7307, 0.379, 0.5743], ["O", 0.7025, 0.9947, 0.7229], ["O", 0.6522, 0.5265, 0.7613], ["O", 0.2221, 0.1805, 0.5942], ["Al", 0.8662, 0.9964, 0.7383], ["O", 0.1336, 0.8431, 0.821], ["O", 0.4555, 0.9301, 0.8019], ["Al", 0.7963, 0.678, 0.5349], ["N", 0.5704, 0.467, 0.4837], ["Al", 0.2581, 0.2543, 0.542], ["O", 0.6875, 0.5169, 0.9596], ["Al", 0.053, 0.7577, 0.5855], ["Al", 0.3051, 0.6869, 0.5358], ["Al", 0.1238, 0.6512, 0.9199], ["O", 0.26, 0.0188, 0.5396], ["N", 0.9272, 0.8542, 0.9743], ["N", 0.8309, 0.3836, 0.4565], ["O", 0.2844, 0.0932, 0.918], ["O", 0.0257, 0.0797, 0.9123], ["Al", 0.279, 0.4345, 0.8648], ["O", 0.8224, 0.1487, 0.7638], ["Al", 0.8305, 0.1001, 0.5763], ["Al", 0.8076, 0.7608, 0.6553], ["N", 0.5216, 0.1131, 0.7576], ["Al", 0.7319, 0.4946, 0.4844], ["O", 0.3873, 0.3304, 0.8876], ["O", 0.2248, 0.1926, 0.4831], ["O", 0.8665, 0.8986, 0.6873], ["Al", 0.415, 0.959, 0.5348], ["N", 0.0052, 0.6461, 0.8804], ["O", 0.4746, 0.6358, 0.7343], ["O", 0.5309, 0.0013, 0.5733], ["Al", 0.7722, 0.8761, 0.8959], ["O", 0.6519, 0.8071, 0.7686], ["O", 0.3979, 0.4285, 0.7528], ["N", 0.2514, 0.7043, 0.6789], ["O", 0.1646, 0.8723, 0.6005], ["N", 0.8735, 0.8748, 0.4591], ["Al", 0.3592, 0.7474, 0.7205], ["O", 0.2709, 0.2077, 0.7622], ["O", 0.4579, 0.356, 0.9684], ["O", 0.2577, 0.5682, 0.9024], ["Al", 0.5536, 0.8309, 0.5977], ["Al", 0.2626, 0.8351, 0.6435], ["O", 0.2133, 0.7124, 0.4867], ["O", 0.2506, 0.968, 0.7732], ["Al", 0.9584, 0.0771, 0.862], ["Al", 0.7666, 0.4929, 0.8002], ["O", 0.5352, 0.6708, 0.6171], ["Al", 0.3669, 0.0856, 0.7825], ["Al", 0.7033, 0.9914, 0.6658], ["O", 0.4466, 0.2562, 0.6152], ["O", 0.5158, 0.5519, 0.9016], ["Al", 0.3773, 0.571, 0.7779], ["Al", 0.6679, 0.2061, 0.7672], ["O", 0.9301, 0.9102, 0.8758], ["Al", 0.6227, 0.1125, 0.9248], ["O", 0.818, 0.0565, 0.6301]]}, "structure_after_r2scan": {"lattice_angstrom": [[10.99, 0.0, 0.0], [0.0, 10.99, 0.0], [0.0, 0.0, 31.515]], "sites_fractional": [["Si", 0.971, 0.97, 0.4324], ["Si", 0.2692, 0.2682, 0.4363], ["Si", 0.9551, 0.4694, 0.4367], ["Si", 0.2572, 0.7856, 0.4398], ["Si", 0.5491, 0.0556, 0.4413], ["Si", 0.7496, 0.2601, 0.4306], ["Si", 0.481, 0.4666, 0.4363], ["Si", 0.7827, 0.761, 0.436], ["Ge", 0.1135, 0.3687, 0.3969], ["Si", 0.3861, 0.1294, 0.3958], ["Ge", 0.116, 0.8656, 0.3904], ["Si", 0.3829, 0.6384, 0.4004], ["Ge", 0.6135, 0.3697, 0.3869], ["Si", 0.8805, 0.1303, 0.3929], ["Ge", 0.6241, 0.8769, 0.4007], ["Si", 0.8773, 0.6215, 0.39], ["Si", 0.0015, 0.248, 0.3479], ["Ge", 0.2536, 0.0015, 0.3507], ["Si", 0.9962, 0.7432, 0.3459], ["Ge", 0.2494, 0.5067, 0.3537], ["Si", 0.4934, 0.2442, 0.3454], ["Ge", 0.7505, 0.9996, 0.3506], ["Si", 0.5018, 0.7537, 0.3515], ["Ge", 0.7469, 0.5009, 0.3469], ["Si", 0.1236, 0.1264, 0.3051], ["Si", 0.3764, 0.3736, 0.3051], ["Si", 0.1236, 0.6264, 0.3051], ["Si", 0.3764, 0.8736, 0.3051], ["Si", 0.6236, 0.1264, 0.3051], ["Si", 0.8764, 0.3736, 0.3051], ["Si", 0.6236, 0.6264, 0.3051], ["Si", 0.8764, 0.8736, 0.3051], ["Si", 0.9986, 0.0014, 0.2625], ["Si", 0.2514, 0.2486, 0.2625], ["Si", 0.9986, 0.5014, 0.2625], ["Si", 0.2514, 0.7486, 0.2625], ["Si", 0.4986, 0.0014, 0.2625], ["Si", 0.7514, 0.2486, 0.2625], ["Si", 0.4986, 0.5014, 0.2625], ["Si", 0.7514, 0.7486, 0.2625], ["Ge", 0.1236, 0.3736, 0.2189], ["Si", 0.3764, 0.1264, 0.2189], ["Ge", 0.1236, 0.8736, 0.2189], ["Si", 0.3764, 0.6264, 0.2189], ["Ge", 0.6236, 0.3736, 0.2189], ["Si", 0.8764, 0.1264, 0.2189], ["Ge", 0.6236, 0.8736, 0.2189], ["Si", 0.8764, 0.6264, 0.2189], ["Si", 0.9986, 0.2486, 0.1744], ["Ge", 0.2514, 0.0014, 0.1744], ["Si", 0.9986, 0.7486, 0.1744], ["Ge", 0.2514, 0.5014, 0.1744], ["Si", 0.4986, 0.2486, 0.1744], ["Ge", 0.7514, 0.0014, 0.1744], ["Si", 0.4986, 0.7486, 0.1744], ["Ge", 0.7514, 0.5014, 0.1744], ["Si", 0.1236, 0.1264, 0.1308], ["Si", 0.3764, 0.3736, 0.1308], ["Si", 0.1236, 0.6264, 0.1308], ["Si", 0.3764, 0.8736, 0.1308], ["Si", 0.6236, 0.1264, 0.1308], ["Si", 0.8764, 0.3736, 0.1308], ["Si", 0.6236, 0.6264, 0.1308], ["Si", 0.8764, 0.8736, 0.1308], ["Si", 0.9996, 0.0031, 0.087], ["Si", 0.2483, 0.2519, 0.0887], ["Si", 0.9916, 0.5102, 0.0902], ["Si", 0.2563, 0.7416, 0.0906], ["Si", 0.5002, 0.006, 0.0857], ["Si", 0.7585, 0.239, 0.0867], ["Si", 0.5007, 0.5014, 0.0857], ["Si", 0.7419, 0.7534, 0.0866], ["Ge", 0.118, 0.3822, 0.0486], ["Si", 0.3726, 0.1365, 0.0432], ["Ge", 0.1177, 0.8531, 0.0512], ["Si", 0.3831, 0.6395, 0.04], ["Ge", 0.6242, 0.3607, 0.0464], ["Si", 0.8873, 0.1229, 0.0367], ["Ge", 0.6298, 0.8868, 0.038], ["Si", 0.8678, 0.6278, 0.045], ["Si", 0.9905, 0.2861, 0.9994], ["Ge", 0.255, 0.9748, 0.0108], ["Si", 0.9964, 0.7421, 0.002], ["Ge", 0.2032, 0.5517, 0.0102], ["Si", 0.5039, 0.248, 0.998], ["Ge", 0.7956, 0.9657, 0.9869], ["Si", 0.4772, 0.7931, 0.9941], ["Ge", 0.7659, 0.473, 0.0036], ["O", 0.5532, 0.4715, 0.6679], ["O", 0.9389, 0.7999, 0.6221], ["N", 0.9465, 0.7587, 0.5344], ["O", 0.9818, 0.0299, 0.5635], ["Al", 0.6314, 0.6309, 0.9278], ["Al", 0.5179, 0.3806, 0.9147], ["Al", 0.0112, 0.4057, 0.7357], ["N", 0.3818, 0.8097, 0.8689], ["Al", 0.146, 0.1388, 0.938], ["Al", 0.2013, 0.0304, 0.4851], ["O", 0.8458, 0.3674, 0.6071], ["Al", 0.2756, 0.3208, 0.7225], ["O", 0.3058, 0.7149, 0.773], ["O", 0.3689, 0.8894, 0.9717], ["O", 0.2699, 0.9805, 0.6739], ["Al", 0.0675, 0.6528, 0.5092], ["N", 0.6321, 0.2652, 0.8999], ["O", 0.922, 0.4419, 0.6934], ["Al", 0.741, 0.3054, 0.8607], ["N", 0.5706, 0.4474, 0.5781], ["O", 0.874, 0.2087, 0.8471], ["O", 0.6506, 0.7322, 0.5525], ["Al", 0.2853, 0.2645, 0.6367], ["Al", 0.169, 0.2177, 0.8052], ["Al", 0.909, 0.4751, 0.6406], ["Al", 0.3889, 0.6405, 0.878], ["O", 0.4057, 0.566, 0.5367], ["Al", 0.6518, 0.0991, 0.5157], ["O", 0.1335, 0.8206, 0.9109], ["O", 0.6928, 0.687, 0.6901], ["Al", 0.9177, 0.9229, 0.5141], ["O", 0.7801, 0.003, 0.5295], ["O", 0.8959, 0.4208, 0.7779], ["O", 0.0914, 0.2658, 0.9623], ["N", 0.0997, 0.6415, 0.977], ["Al", 0.1716, 0.4869, 0.5863], ["O", 0.6254, 0.2967, 0.7208], ["O", 0.4592, 0.8729, 0.7139], ["O", 0.043, 0.0019, 0.48], ["N", 0.6867, 0.8921, 0.8452], ["Al", 0.3852, 0.1632, 0.8784], ["N", 0.6606, 0.1573, 0.4597], ["Al", 0.5629, 0.9414, 0.753], ["O", 0.1672, 0.4518, 0.7174], ["Al", 0.6396, 0.5928, 0.6475], ["O", 0.0639, 0.0444, 0.6418], ["N", 0.6874, 0.2013, 0.5639], ["O", 0.0482, 0.2707, 0.7665], ["O", 0.2949, 0.9207, 0.4599], ["O", 0.5706, 0.1345, 0.9761], ["Al", 0.298, 0.844, 0.809], ["O", 0.803, 0.654, 0.813], ["Al", 0.0819, 0.9581, 0.7814], ["O", 0.1701, 0.3445, 0.8387], ["O", 0.0643, 0.5261, 0.6297], ["Al", 0.5521, 0.1427, 0.6002], ["O", 0.8833, 0.3748, 0.9826], ["O", 0.4046, 0.2767, 0.5289], ["Al", 0.5203, 0.1871, 0.7013], ["Al", 0.9021, 0.2578, 0.7912], ["O", 0.3975, 0.2797, 0.6875], ["O", 0.541, 0.7405, 0.9524], ["N", 0.1574, 0.6415, 0.5603], ["O", 0.7536, 0.6619, 0.476], ["O", 0.0628, 0.0853, 0.818], ["O", 0.1377, 0.0119, 0.9731], ["Al", 0.9378, 0.954, 0.64], ["Al", 0.5259, 0.9126, 0.851], ["O", 0.6988, 0.3119, 0.8049], ["O", 0.366, 0.5424, 0.8312], ["Al", 0.3656, 0.9377, 0.9131], ["O", 0.0349, 0.0193, 0.7293], ["O", 0.4129, 0.8677, 0.6266], ["N", 0.2903, 0.4413, 0.6289], ["O", 0.7804, 0.4645, 0.8567], ["Al", 0.4613, 0.4134, 0.6235], ["Al", 0.0438, 0.7935, 0.862], ["O", 0.7523, 0.7052, 0.9012], ["N", 0.4929, 0.0335, 0.8913], ["N", 0.5545, 0.0783, 0.6572], ["Al", 0.1413, 0.0755, 0.6901], ["O", 0.8986, 0.8977, 0.7809], ["Al", 0.5424, 0.4358, 0.7242], ["Al", 0.1353, 0.0372, 0.5881], ["Al", 0.7709, 0.8138, 0.8039], ["Al", 0.8478, 0.6092, 0.867], ["O", 0.1655, 0.3818, 0.5461], ["O", 0.4078, 0.8028, 0.5444], ["O", 0.1844, 0.2274, 0.6804], ["Al", 0.1951, 0.5413, 0.6679], ["N", 0.7434, 0.9943, 0.9331], ["O", 0.3123, 0.1352, 0.8308], ["O", 0.5126, 0.0179, 0.4923], ["Al", 0.4319, 0.9671, 0.669], ["O", 0.3579, 0.3833, 0.4481], ["O", 0.7759, 0.5098, 0.5358], ["O", 0.0089, 0.5436, 0.477], ["Al", 0.0346, 0.9273, 0.9364], ["Al", 0.546, 0.6094, 0.5633], ["Al", 0.6257, 0.6713, 0.739], ["O", 0.6791, 0.8555, 0.6317], ["O", 0.7973, 0.6023, 0.6301], ["Al", 0.4765, 0.414, 0.5273], ["Al", 0.726, 0.3774, 0.5724], ["O", 0.6982, 0.9911, 0.7211], ["O", 0.6492, 0.5221, 0.7592], ["O", 0.2171, 0.179, 0.5915], ["Al", 0.8623, 0.9933, 0.7367], ["O", 0.1303, 0.8388, 0.8191], ["O", 0.4522, 0.9268, 0.8], ["Al", 0.7922, 0.6767, 0.533], ["N", 0.5662, 0.4649, 0.4811], ["Al", 0.2532, 0.2542, 0.5399], ["O", 0.69, 0.5146, 0.9572], ["Al", 0.0486, 0.7561, 0.5838], ["Al", 0.3018, 0.6863, 0.5339], ["Al", 0.1201, 0.6472, 0.9182], ["O", 0.2577, 0.0175, 0.5371], ["N", 0.9245, 0.8513, 0.9716], ["N", 0.8276, 0.3854, 0.4531], ["O", 0.2826, 0.0905, 0.916], ["O", 0.0261, 0.0746, 0.9098], ["Al", 0.2766, 0.4316, 0.8628], ["O", 0.8195, 0.1461, 0.761], ["Al", 0.8261, 0.0974, 0.5743], ["Al", 0.8034, 0.7587, 0.6536], ["N", 0.5179, 0.1099, 0.7553], ["Al", 0.7275, 0.4944, 0.482], ["O", 0.3844, 0.3273, 0.8853], ["O", 0.2211, 0.1927, 0.4804], ["O", 0.8617, 0.8961, 0.6854], ["Al", 0.4121, 0.9582, 0.533], ["N", 0.0031, 0.6418, 0.8781], ["O", 0.4711, 0.6313, 0.7321], ["O", 0.5283, 0.9995, 0.5713], ["Al", 0.7698, 0.873, 0.8939], ["O", 0.6484, 0.8029, 0.7668], ["O", 0.3948, 0.4247, 0.7508], ["N", 0.2491, 0.7017, 0.6763], ["O", 0.1608, 0.8713, 0.5983], ["N", 0.8714, 0.8739, 0.4564], ["Al", 0.3555, 0.7438, 0.7188], ["O", 0.2679, 0.2024, 0.7595], ["O", 0.4567, 0.3524, 0.9661], ["O", 0.2546, 0.5645, 0.9004], ["Al", 0.5502, 0.8291, 0.5961], ["Al", 0.2592, 0.8332, 0.6414], ["O", 0.2102, 0.7129, 0.4843], ["O", 0.2473, 0.9637, 0.7712], ["Al", 0.9563, 0.0727, 0.86], ["Al", 0.7634, 0.4875, 0.7983], ["O", 0.5315, 0.6688, 0.6152], ["Al", 0.3643, 0.0811, 0.7808], ["Al", 0.6996, 0.9882, 0.6643], ["O", 0.4416, 0.2535, 0.6121], ["O", 0.5144, 0.5488, 0.8999], ["Al", 0.3747, 0.5669, 0.7762], ["Al", 0.664, 0.2027, 0.7651], ["O", 0.9265, 0.9064, 0.8724], ["Al", 0.6201, 0.1089, 0.9229], ["O", 0.8134, 0.0536, 0.628]]}, "definitions": "The barrier for holes is the channel's valence edge less the insulator's, and that for electrons is the insulator's conduction edge less the channel's. By our own rule, the glass's valence edge passes over one filled level for every 20 anions, which in oxides usually puts it 0.2 to 0.7 eV under the highest, and with nitrogen can put it further. Its conduction edge passes over up to as many empty levels that are spread over fewer than ten atoms.", "notes_on_the_results": {"why_null": "On silicon, melts by this potential put the conduction edges of Al₂O₃, AlN and ZrO₂ 0.9 to 1.7 eV below those from internal photoemission. Si₃Ge wasn't compared, but its faces are mostly silicon, so its barriers are left null too where the cations are mostly Al or mostly Zr."}, "run_times": ["r²SCAN and HSE06 on the channel's crystal in our DFT code (8 atoms): 120 s on 16 vCPUs (Intel Xeon).", "melt, quench and vibrations of the glass with PET-MAD, 6 runs (130 atoms): 1,934 to 3,005 s each on 4 vCPUs (AMD EPYC).", "r²SCAN relaxation of the glass in our DFT code, 6 runs (130 atoms): 76 to 394 s each on 16 vCPUs (AMD EPYC, Intel Xeon).", "levels of the glass in our DFT code, once with HSE06 and twice with dielectric-dependent PBE0, 6 runs (130 atoms): 138 to 437 s each on 16 vCPUs (AMD EPYC, Intel Xeon).", "melt and quench of the insulator on the channel with PET-MAD, 10 runs (249 atoms): 791 to 1,644 s each on 16 vCPUs (AMD EPYC, Intel Xeon).", "r²SCAN relaxation of the stack in our DFT code, 10 runs (249 atoms): 102 to 344 s each on 16 vCPUs (AMD EPYC, Intel Xeon)."]}